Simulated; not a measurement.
{"formula": "MnIrPd6", "space_group": "Fm-3m", "property": "magnetic ground state among collinear orders", "method": {"name": "r²SCAN", "program": "dft", "known_error": "On metals of V to Ni other than oxides and halides in our tests, it told rightly whether a magnet has a net moment or is an antiferromagnet in 82 of 96, made strong magnets' net moments 14% too large on average, and gave moments to 13 of 22 that have no magnetic order. Its competing phases and elements may have used any of our builds. Put on one zero, their energies agreed within 0.13 meV per atom in nine of ten, but about one magnetic run in fifty ended in another state."}, "notes": ["The moments are spins alone, and a site's is that within a sphere whose radius is about 0.4 of its atom's shortest bond.", "The values with spin–orbit coupling rest on a further run, with no atom moved and the spins started along c. All the others leave it out.", "Plain r²SCAN's moments in the antiferromagnetic metals that we tested were about right where the measured ones are large, but 1 to 2 μB too high where those are about 2 μB or less. Plain r²SCAN also gives moments, small or large, to many metals that have no magnetic order."], "caution": "Some of these results are doubtful; see the notes after them.", "values": {"magnetic_order": "antiferromagnetic", "kind_of_order_is_decided_in_this_method": true, "net_moment_μB_per_formula_unit": 0.0, "site_moments_μB": {"Mn": [4.27, -4.27], "Ir": [0.1, -0.1], "Pd": [0.04, -0.04, 0.0]}, "with_spin_orbit": {"sizes_of_spin_moments_μB": {"Mn": 4.26, "Ir": 0.05}}, "without_it_on_the_same_k_points": {"sizes_of_spin_moments_μB": {"Mn": 4.27, "Ir": 0.18}}, "list_of_orders": [{"order": "the ground state's order (spins opposed in 2/3 of the Mn–Mn pairs at 5.51 Å)", "energy_meV_per_magnetic_atom": -24}, {"order": "spins opposed in half of the Mn–Mn pairs at 5.51 Å", "energy_meV_per_magnetic_atom": -11.8}, {"order": "parallel spins", "energy_meV_per_magnetic_atom": 0}]}, "structure": {"cell": {"a": 7.788}, "sites": [["Mn", "4a", 0, 0, 0], ["Ir", "4b", 0.5, 0.5, 0.5], ["Pd", "24d", 0, 0.25, 0.25]], "relaxed_in": "r²SCAN", "starting_structure": "a calculated one from the Open Quantum Materials Database"}, "ground_state": {"method": "r²SCAN", "program": "dft", "energy_above_hull_meV_per_atom": 58}, "notes_on_the_results": {"notes": ["By their coarse meshes of k-points, the list's energies can be several meV off.", "Spins are opposed in 2/3 of the Mn–Mn pairs at 5.51 Å and in none at 7.79 Å. The spins form alternating (100) layers, 3.9 Å apart.", "This is the lowest state found from four collinear starts. The list's distances and energies, per Mn, are from rougher runs with fewer k-points, on the structure relaxed from parallel spins. With the full k-points, and relaxed only where that promised a gain, this state lies 24 meV per Mn below parallel spins. Relaxing this order promised next to no gain, so its structure is the one to which the parallel start relaxed."]}}